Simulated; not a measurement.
{"formula": "LaBi", "space_group": "Fm-3m", "property": "Seebeck coefficient against doping and temperature", "of": {"carriers": "holes"}, "method": {"name": "Boltzmann equation at a constant relaxation time, on r²SCAN's bands with spin–orbit coupling and without rVV10", "program": "The DFT code and BoltzTraP2 26.3.1", "known_error": "In our tests on six undoped semimetals at 300 K, it had the wrong sign in four, and missed the measured coefficients by 9 to 177 μV/K. In later tests with the DFT code on ScAs and WSi₂, whose bands overlap by over 1 eV, it had the right signs, and missed their small coefficients by up to 7 μV/K. Our only test on a doped crystal whose bands overlap by over 0.1 eV in r²SCAN was Cu₃SbSe₄, which is really a semiconductor, and there it missed measured coefficients by up to 340 μV/K."}, "notes": ["BoltzTraP2 interpolated the bands from 462 k-points that symmetry leaves distinct, and misses further points near the edges by about 1 meV.", "Each mass is that of one parabolic band with as many holes and the same conductivity or Seebeck coefficient. Those are of the holes alone, and count the undoped crystal's own among them.", "While one sign of carrier conducts, the coefficient depends on how the relaxation time changes with energy, and not on its length. The second set of values has scattering in proportion to the density of states, which in doped crystals missed measurements by more, nearly always falling short, and sometimes had the wrong sign. Among undoped semimetals it had the measured sign in CoSi, NbP, NbAs, TaAs and ScAs, but on r²SCAN's bands not in Fe₂VAl.", "Doping only moves the Fermi level in the static crystal's bands, which is crude at 10²¹ per cm³. Phonon drag and polarons are left out, and whether the crystal can be so doped or so heated isn't calculated."], "caution": "Some of these results are doubtful; see the notes after them.", "structure": {"cell": {"a": 6.626}, "sites": [["La", "4a", 0, 0, 0], ["Bi", "4b", 0.5, 0.5, 0.5]], "relaxed_in": "r²SCAN+rVV10", "starting_structure": "a calculated one from the Materials Project"}, "values": {"net_doping_per_cm3": [1e+18, 1e+19, 1e+20, 1e+21], "seebeck_coefficient_microvolt_per_K": {"300 K": [-11, -11, -9, 32], "600 K": [-17, -17, -13, 50], "900 K": [-17, -16, -9, 58]}, "seebeck_coefficient_with_scattering_by_density_of_states_microvolt_per_K": {"300 K": [0, 0, 1, -3], "600 K": [0, 1, 2, 2], "900 K": [0, 0, 2, 6]}, "conductivity_over_relaxation_time_1e18_per_ohm_m_s": {"300 K": [53, 53, 52, 72], "600 K": [55, 55, 54, 73], "900 K": [59, 59, 58, 76]}, "undoped_seebeck_coefficient_microvolt_per_K": {"300 K": -11, "600 K": -17, "900 K": -17}, "undoped_seebeck_coefficient_with_scattering_by_density_of_states_microvolt_per_K": {"300 K": 0, "600 K": 0, "900 K": 0}, "undoped_conductivity_over_relaxation_time_1e18_per_ohm_m_s": {"300 K": 54, "600 K": 55, "900 K": 59}, "undoped_carriers_of_each_sign_per_cm3": {"300 K": 2.7e+20, "600 K": 3e+20, "900 K": 3.4e+20}, "fermi_level_below_the_valence_band_top_eV": {"300 K": [0.36, 0.36, 0.38, 0.63], "600 K": [0.36, 0.36, 0.39, 0.62], "900 K": [0.37, 0.37, 0.39, 0.6]}, "conductivity_mass_in_electron_masses": {"300 K": [0.31, 0.31, 0.32, 0.39], "600 K": [0.33, 0.33, 0.33, 0.4], "900 K": [0.34, 0.34, 0.35, 0.41]}, "seebeck_mass_in_electron_masses": {"300 K": [0.45, 0.45, 0.46, 1.1], "600 K": [0.49, 0.49, 0.51, 0.99], "900 K": [0.57, 0.57, 0.6, 0.94]}, "highest_power_factor_over_relaxation_time_1e10_W_per_m_K2_s": {"300 K": 7.5, "600 K": 18, "900 K": 26}, "doping_at_that_power_factor_per_cm3": {"300 K": 1e+21, "600 K": 1e+21, "900 K": 1e+21}, "seebeck_coefficient_at_that_power_factor_microvolt_per_K": {"300 K": 32, "600 K": 50, "900 K": 58}, "overlap_of_these_bands_eV": 0.56}, "ground_state": {"method": "r²SCAN+rVV10", "program": "dft", "energy_above_hull_meV_per_atom": 0, "magnetic_order": "none"}, "notes_on_the_results": {"notes": ["The undoped crystal's own electrons and holes change the coefficient by 10 μV/K or more up to 10²⁰ per cm³ at 300 K, up to 10²⁰ at 600 K and up to 10²¹ at 900 K, and the second set's often at heavier doping and lower temperature too. Those values, of which some even have their sign reversed, hang on the overlap, and on giving electrons and holes the same relaxation time. r²SCAN can close a real gap. HSE06 gives these bands no gap.", "The bands have an overlap of 0.56 eV, against an overlap of 0.21 eV without spin–orbit coupling. A narrow gap or an overlap can change much with the method, and these results with it. r²SCAN puts empty f bands too low and filled ones too high, so these results would be unreliable if the narrow f bands of La lay near a band edge, which this calculation doesn't tell.", "Within 0.3 eV of their top, the valence bands have maxima at Γ (one valley, shared by 2 bands).", "If the real crystal has a gap, even HSE06 may leave it too narrow or closed, since the structure was relaxed without one, which can move the bonds that set it.", "The undoped values hang on the overlap, and the coefficient above all on the assumption that electrons and holes have the same relaxation time.", "The highest power factor is sought among the dopings of 10¹⁷ to 10²¹ per cm³ that give the coefficient the carriers' own sign, and leave the Fermi level within 0.5 eV of the overlap. At 300, 600 and 900 K it is still rising at one of those limits. At 300, 600 and 900 K its coefficient is under 100 μV/K in size, so the carriers' own conduction of heat would leave a poor thermoelectric.", "The remaining notes are on the crystal's structure and ground state.", "Spin–orbit coupling takes the ground state's density of states at the Fermi level from 0.08 to 0.16 per eV per atom."]}, "run_times": {"this_property": ["r²SCAN single point, 2 runs (2 atoms): 4 s (5×5×5 k-mesh) and 7 s (14×14×14 k-mesh) on 4 vCPUs (AMD EPYC).", "r²SCAN single point with band energies, 3 runs (2 atoms, 9×9×9 k-mesh): from 5 s (bands at 5 k-points) to 8 s (bands at 332 k-points) on 4 vCPUs (AMD EPYC), summing to 20 s.", "r²SCAN+SOC single point with band energies, 4 runs (2 atoms, 9×9×9 k-mesh): from 10 s (bands at 29 k-points) to 20 s (bands at 204 k-points) on 4 vCPUs (AMD EPYC), summing to 62 s.", "BoltzTraP2, band interpolation and Boltzmann transport (2 atoms, 5 bands, 462 irreducible k-points): 27 s on 4 vCPUs (AMD EPYC).", "BoltzTraP2, band interpolation and search for valleys (2 atoms, 5 bands, 462 irreducible k-points): 26 s on 4 vCPUs (AMD EPYC).", "Together these used 9.7 vCPU-minutes."]}}